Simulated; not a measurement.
{"formula": "MgZn2F6", "space_group": "P-31m", "property": "elastic stiffness", "method": {"name": "r²SCAN, from the stresses under strains of about 1% with the atoms relaxed, at 0 K", "program": "dft", "known_error": "In our tests of r²SCAN on semiconductors and insulators without moments, the bulk modulus was typically 6% from the measured one (167 crystals), and the shear modulus 4%, mostly too high (57)."}, "notes": ["The constants are the independent ones, in Voigt's notation, with x along a and y in the plane of a and b.", "The first three moduli are a polycrystal's, as Hill's means of Reuss's and Voigt's bounds, and they give the sound speeds and the Debye temperature. The hydrostatic bulk modulus is a single crystal's, in the limit of zero pressure. The minimum conductivity is Cahill's estimate of what vibrations alone would carry in the same solid fully disordered, at high temperature, and isn't the crystal's.", "An elastically stable crystal can still have unstable vibrations.", "The remaining notes are on the crystal's structure and ground state.", "The gap of a halide in r²SCAN is typically 25 to 35% too narrow, by our tests."], "structure": {"cell": {"a": 5.097, "c": 4.436}, "sites": [["Mg", "1a", 0, 0, 0], ["Zn", "2d", "1/3", "2/3", 0.5], ["F", "6k", 0.3277, 0, 0.2547]], "relaxed_in": "r²SCAN", "starting_structure": "a calculated one, made by putting other elements into a structure from the Materials Project or the Crystallography Open Database and relaxing it with the learned potential PET-OMat"}, "values": {"bulk_modulus_GPa": 106, "shear_modulus_GPa": 45.4, "young_modulus_GPa": 119, "poisson_ratio": 0.31, "elastically_stable": true, "elastic_constants_GPa": {"C11": 171, "C12": 86.0, "C13": 81.1, "C33": 125, "C44": 59.4, "C15": -0.5}, "density_g_per_cm3": 4.48, "hydrostatic_bulk_modulus_GPa": 104, "bulk_modulus_bounds_GPa": [104, 107], "shear_modulus_bounds_GPa": [43.8, 46.9], "universal_anisotropy_index": 0.39, "bulk_over_shear_modulus": 2.33, "young_moduli_along_x_y_z_GPa": [109, 109, 74.0], "linear_compressibilities_along_x_y_z_per_TPa": [2.31, 2.31, 5.0], "longitudinal_sound_speed_km_per_s": 6.09, "transverse_sound_speed_km_per_s": 3.18, "mean_sound_speed_km_per_s": 3.56, "debye_temperature_K": 475, "minimum_lattice_thermal_conductivity_W_per_m_K": 1.4}, "ground_state": {"method": "r²SCAN", "program": "dft", "energy_above_hull_meV_per_atom": 32, "magnetic_order": "none"}, "notes_on_the_results": {"notes": ["The remaining notes are on the crystal's structure and ground state.", "Another structure of this formula, one from Alexandria in space group P4_2/mnm, lies 30 meV per atom below the crystal."]}, "run_times": {"this_property": ["r²SCAN relaxation in a fixed cell for the elastic constants, 4 runs (9 atoms, 252 k-points): from 5 s (4 steps) to 9 s (3 steps) on 16 vCPUs (AMD EPYC), summing to 30 s."]}}